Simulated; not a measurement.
{"formula": "MgPd4Sn3", "space_group": "I4/mmm", "property": "optical response and colour of a metal", "method": {"name": "r²SCAN", "program": "dft", "known_error": "In our tests on 21 metals, its reflectance near 633 nm missed the measured one by 4 percentage points in the median, but by 19 to 28 in copper, TiN and AuAl₂, and in an earlier test by 38 in VN."}, "notes": ["The spectrum is that of independent particles, without local fields or spin–orbit coupling. The free electrons' damping isn't calculated, but taken as 0.1 eV. The transitions between bands are smeared by 0.1 eV, and their lifetimes, which would smooth peaks and dips, are left out.", "A reflectance is a flat surface's at normal incidence, and the colour is that of its mirror reflection in daylight. They and ε are means over polarisations. The film is free-standing and has that mean ε, and the sunlight is AM1.5G. The sphere is far smaller than the wavelength, and a value for a range is a mean over photon energy.", "The lowest plasmon is taken as the first energy at which ε₁ rises through zero with an ε₂ under 2, or under 5 if that zero is sharp. The strongest peak of energy loss can lie far higher. Over 8 eV ε₁ often grazes zero, so the plasmon can be many eV wide, and another zero could have counted. Its energy hasn't been tested against measurement."], "structure": {"cell": {"a": 4.626, "c": 13.143}, "sites": [["Mg", "2a", 0, 0, 0], ["Pd", "8g", 0, 0.5, 0.1187], ["Sn", "2b", 0, 0, 0.5], ["Sn", "4e", 0, 0, 0.2457]], "relaxed_in": "r²SCAN", "starting_structure": "a calculated one from the Alexandria database"}, "values": {"unscreened_plasma_energy_of_free_electrons_eV": 6.11, "least_unscreened_plasma_energy_over_polarisations_eV": 5.22, "polarisation_of_plasmon_and_onset": "across c", "lowest_plasmon_eV": 11.71, "interband_onset_eV": null, "reflectance_percent": {"450 nm": 48, "550 nm": 56, "633 nm": 65, "650 nm": 68}, "permittivity_at_633_nm": {"ε1": -8.8, "ε2": 11}, "interband_ε2": {"0.5 eV": 50, "0.75 eV": 49, "1 eV": 42, "1.25 eV": 26, "1.5 eV": 18, "2 eV": 10, "3 eV": 9.3, "5 eV": 9.5}, "plasmonic_quality_−ε1/ε2_at_633_nm": 0.81, "colour_CIELAB": {"L*": 80, "a*": 2, "b*": 8, "C*": 9}, "sunlight_absorbed_by_an_opaque_piece_percent": 32, "daylight_through_a_10_nm_film_percent": 35, "width_of_hyperbolic_range_eV": 0.0, "absorption_of_a_small_sphere_in_water_um2_per_um3": {"400 to 700 nm": 24, "700 to 1350 nm": 3.6}, "mean_interband_ε2_from_800_to_2500_nm": 37}, "ground_state": {"method": "r²SCAN", "program": "dft", "energy_above_hull_meV_per_atom": 93, "magnetic_order": "none"}, "notes_on_the_results": {"notes": ["The free electrons' plasma energy is 6.11 eV (6.5 across c and 5.2 along c). The plasmon is given for light polarised across c, where the crystal conducts best. That polarisation's ε₁ first rises through zero at 4.11 eV, but with an ε₂ of 6.9 that is too damped to count as a plasmon. The lowest zero that is sharp, or has little loss, is the plasmon at 11.71 eV.", "Up to 8 eV, the mean ε₂ of the transitions between bands has a local peak of 10 at 4.9 eV. For light polarised across c, the ε₂ of the transitions between bands is already over 1 at 0.3 eV, the lowest energy that is looked at, so no onset is given. A clear window, in which it stays under 1 just above the plasmon, is looked for only where the plasmon lies under 5 eV.", "At 633 nm, depending on the polarisation, it reflects 67% across c and 62% along c, a contrast of 5 points.", "Between 0.5 and 5 eV, a small sphere of it in water absorbs with its most prominent peak at 4.04 eV, where its cross-section for each volume is 49 μm² per μm³ and ε is −0.50 + 7.1i for the polarisation that absorbs most. The sphere's plasmon needs ε₁ near −3.5 and a small ε₂.", "From 3.74 eV to 4.10 eV, ε₁ is negative for one polarisation and positive for another, and that is the widest of several such stretches. But to count as hyperbolic it has to be larger in size than ε₂ in both, and no such range is 0.05 eV wide. Within that stretch it comes nearest at 4.02 eV, where ε is −0.62 + 7.3i across c and 0.58 + 7.1i along c."]}, "run_times": {"this_property": ["r²SCAN single point with independent-particle optics (8 atoms, 512 k-points, 125 bands, k·p interpolation between the k-points): 72 s on 4 vCPUs (AMD EPYC)."]}}